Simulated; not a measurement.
{"formula": "Li3Y2PuSe6", "space_group": "C2/m", "property": "refractive index and optical absorption", "method": {"name": "r²SCAN by independent particles, moved to HSE06's gap, without excitons, local fields, phonons or spin–orbit coupling", "program": "dft", "known_error": "We have no test on magnets, and in our tests on 54 other crystals with direct gaps over 1.2 eV, it missed the refractive index measured below the gap by 3% on average."}, "notes": ["Spin–orbit coupling, which is left out, splits a partly filled f shell, and may change the gap and this spectrum markedly.", "The onsets share the error of HSE06's gap. We have no test on such magnets, and in our tests on four magnetic dioxides of actinides HSE06 missed the measured gap by 0.3 eV on average.", "The remaining notes are on the crystal's structure and ground state.", "A partly filled 5f shell has several states in r²SCAN, and a calculation can end in one that is up to 0.1 eV per atom above the lowest, with another gap and another ranking of the magnetic orders.", "r²SCAN puts the filled 5f levels of plutonium too high and the empty ones too low, so the real gap may be much wider than r²SCAN's.", "With spin–orbit coupling a gap in r²SCAN is usually too narrow, so it needn't be nearer the real one than the gap without.", "r²SCAN can choose the wrong magnetic order, or give one to a crystal that really has none."], "caution": "Some of these results are doubtful; see the notes after them.", "values": {"refractive_index_at_long_wavelengths": 2.36, "electronic_permittivity": 5.57, "refractive_index_at_589_nm": 2.48, "refractive_index_at_589_nm_by_polarisation": {"nearly perpendicular to the ab plane": 2.37, "at 16° from a": 2.54, "at 16° from b": 2.54}, "birefringence_at_long_wavelengths": 0.126, "birefringence_at_589_nm": 0.165, "abbe_number": null, "onset_of_direct_absorption_at_1_per_μm_eV": 2.68, "onset_above_band_gap_eV": 0.38, "onset_of_direct_absorption_at_10_per_μm_eV": 3.64, "direct_absorption_at_589_nm_per_μm": 0, "efficiency_of_an_ideal_solar_cell_0.5_μm_thick_by_direct_absorption_percent": 6.9}, "structure": {"cell": {"a": 7.098, "b": 12.325, "c": 6.903, "beta": 110.11}, "sites": [["Li", "2a", 0, 0, 0], ["Li", "4g", 0, 0.3324, 0], ["Y", "4h", 0, 0.1666, 0.5], ["Pu", "2d", 0, 0.5, 0.5], ["Se", "4i", 0.2457, 0, 0.7533], ["Se", "8j", 0.2464, 0.1696, 0.2475]], "relaxed_in": "r²SCAN", "starting_structure": "a calculated one from the Alexandria database"}, "ground_state": {"method": "r²SCAN", "program": "dft", "energy_above_hull_meV_per_atom": 0, "magnetic_order": "antiferromagnetic"}, "notes_on_the_results": {"notes": ["Every transition is moved up by 1.43 eV, which makes the least direct gap 2.43 eV, as in HSE06. The band gap in HSE06 is 2.29 eV, and without phonons nothing is absorbed between the two.", "The transition across r²SCAN's least direct gap is forbidden or nearly so: its Kane energy 2|p|²/m is under 0.01 eV. The first transition at that point whose mean Kane energy is 1 eV or more lies 2.37 eV higher.", "Some polarisation reaches 1 per μm at 2.55 eV, but from 2.81 to 2.96 eV none does, and only at 3.10 eV do they all. The first polarisation lies at 25° from c and the last at 31° from a, 81° apart. In between, the strongest absorption falls back to 0.49 per μm, at 2.85 eV.", "Up to 9 eV, the mean ε₂, smoothed by 0.1 eV, has peaks of 7.5 at 5.3 eV and 9.7 at 7.7 eV.", "The mean index rises by 0.1241 from 656 to 486 nm, for an Abbe number of 12.0, which doesn't count, since the crystal absorbs at or near those wavelengths.", "Sunlight (AM1.5G) offers 9.0 mA/cm² above the band gap of 2.29 eV, of which a film 500 nm thick on a mirror, with no reflection at its front, absorbs 3.8 by direct transitions. With only the radiative loss of a perfect absorber with that gap, a film's efficiency would be 6.9%. That is as uncertain as the absorption near the edge.", "The shift exceeds the gap that it corrects, so the strength of the absorption near the edge is uncertain. Where that absorption is strong, the index is uncertain too, even at long wavelengths. In a magnet one shift for all transitions is crude, and those within an ion's own shell, which colour many such crystals, are missing. Its magnetic order, with its orbitals, has less symmetry than the given structure, and so adds to any difference between polarisations. Domains, or warmth, would average that part out. With Pu, spin–orbit coupling could lower the edge by anything from almost nothing to about 1.2 eV, and no value from this spectrum is corrected for that. If p, d or f levels of Pu form a band edge, spin–orbit coupling mixes them, which can brighten a weak or forbidden transition, though not one that parity forbids, and can shrink the spread between polarisations. r²SCAN misplaces the f levels of Pu, so the transitions from or to them are unreliable.", "A weaker band lies below the main absorption, and the onset at 1 per μm may be either's.", "The remaining notes are on the crystal's structure and ground state.", "The ground state's moments on plutonium are the spins alone, without the orbital moments that spin–orbit coupling brings. The real moments on plutonium, and their order, may be quite different, or they may vanish.", "The ground state's band edges weren't searched for again with spin–orbit coupling, so its gap with that may be too wide."]}, "run_times": {"this_property": ["HSE06 single point with band energies, 2 runs (24 atoms, 18 k-points, bands at 10 k-points, spin-polarised): 28 to 84 min each on 32 vCPUs (Intel Xeon).", "PBEsol+U single point, 2 runs (24 atoms, 4 k-points, spin-polarised): 27 to 58 s each on 4 vCPUs (Intel Xeon).", "PBEsol+U single point (24 atoms, 4 k-points, spin-polarised): 95 s on 16 vCPUs (Intel Xeon).", "PBEsol+U search for the lowest filling of the orbitals (24 atoms, 4 k-points, spin-polarised, light settings): 6.9 min on 4 vCPUs (Intel Xeon).", "r²SCAN single point with independent-particle optics, with its SCF unconverged (24 atoms, 80 k-points, 149 empty bands, spin-polarised): 7.4 min on 16 vCPUs (Intel Xeon).", "r²SCAN single point with independent-particle optics (24 atoms, 80 k-points, 149 empty bands, k·p interpolation between the k-points, spin-polarised): 56 min on 32 vCPUs (Intel Xeon).", "r²SCAN single point with independent-particle optics (24 atoms, 80 k-points, 1 k-point for the optics, 79 empty bands, spin-polarised): 22 min on 16 vCPUs (Intel Xeon).", "Together these used 99 vCPU-hours."]}}